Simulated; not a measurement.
{"property": "binding energies and charge levels of a defect pair", "host": "litharge-type SnO", "formula": "SnO", "space_group": "P4/nmm", "defect": "Na on a site of Sn next to Y on a site of Sn", "symbol": "Na_Sn–Y_Sn", "method": "The defects' values and the gaps are calculated by DFT, and not measured. The main ones are the hybrid HSE06's, with r²SCAN's beside them where those were obtained. The program is the DFT code, a plane-wave PAW code, at 420 eV, with one mean-value k-point in each supercell. In every functional the cell is held at r²SCAN's lattice, and the host's sites and the distances between them are r²SCAN's. At each charge r²SCAN relaxed many starts in the small cell (sites, bonds made or broken, spins and random moves), and the best of those in the main cell. HSE06 then relaxed the best few at the charges that might be stable, with further starts where a carrier might settle on one atom. Charged cells have Kumagai and Oba's correction (Phys. Rev. B 89, 195205), by our own code, with the static permittivity. Band edges are the perfect crystal's in the same functional, a hybrid's from a coarse mesh plus r²SCAN's change to a fine one, and they aren't shifted to the measured gap. As a check of the size, r²SCAN's lowest structures were relaxed again in the large cell. There is no spin–orbit coupling, dispersion term or vibrational energy. Each run's spin is collinear and fixed. Open shells with no net spin were tried only on dangling bonds in a covalent crystal, or where some moments had turned over by themselves. Holes on separate anions were mostly tried only with parallel spins, so their net spin is undecided.", "known_error": "Against 60 measured levels of pairs, most of them in Si and none a deep one in an oxide, this method's HSE06 missed by 0.09 eV on average and by at most 0.42, so close levels or spins may be in the wrong order, and 14 of the 60 came out metastable or at or beyond a band's edge. Against 18 measured binding energies HSE06 missed by 0.21 eV on average and by at most 0.74, nearly always binding too strongly. Other functionals' values weren't checked against measurements. Levels in wide-gap oxides and nitrides are probably less sure, since they move with the share of exact exchange. The large cell moved about 95% of r²SCAN's levels and bindings by 0.09 eV or less, though it tends to move a layered host's further. Searching 61 defects again, with three times the random moves, found a lower state in HSE06 for 5 of them, by 0.2 to 0.5 eV, and at 7 of 183 stable charges.", "definitions": "The two parts are nearest neighbours of their kinds of site, and an interstitial lies beside its partner or on an atom beside it. A binding energy is the separate parts' energy less the pair's, so it's positive where they attract. At a fixed charge the parts share it in the cheapest way that their counted states allow, which may leave a hole (h⁺) or an electron (e⁻) to the crystal. At a given Fermi level each has its own stable charge, and electrons come and go at that level. A neutral defect is the lowest of its neutral state and its charged ones with their carriers given to the crystal, at the band's edge or self-trapped. Each charge has the lowest sites, shape and spin that were found for it, so a level may join states on unlike sites. Levels are thermodynamic. Stable charges, structures and unlabelled values are HSE06's. A level at or just beyond an edge is of a localised state, and may lie inside the real gap, above all where HSE06's is too narrow. Another functional's values are for the same charges, from its own valence band, and may lie outside its own gap. They're left out where no such state was obtained in it, or its lowest isn't counted. A state isn't counted if a carrier has over 30% of its weight spread on the far half of the atoms, so shallow, hydrogen-like levels are missing, and such a donor or acceptor shows as charged across the gap. Nor is one in which the host breaks down at an extreme charge, by joining its anions with more holes than the parts bring or by further atoms leaving their sites, though most that have a milder charge's shape do count, as do most pairs with v_O at +2. Such states weren't searched in full. A state's energy is its cell's less the perfect cell's, with its electrons exchanged at the valence band's top and no reservoir for its atoms. Its nearest atoms are in Å from its middle. An atom's moment is the spin in its share of the cell, which can be a neighbour's dangling bond's. A small v is a vacancy.", "notes_with_values_in_HSE06_unless_they_name_another_method": [], "band_gap_eV": {"HSE06": 0.61, "r2SCAN": 0.37}, "binding_energies": {"at_fixed_charge": [{"reaction": "Na_Sn(-1) + Y_Sn(+1) → Na_Sn–Y_Sn(0)", "binding_eV": {"HSE06": 0.23, "r2SCAN": 0.23, "r2SCAN_in_the_large_cell": 0.21}}], "by_fermi_level_in_HSE06": [{"fermi_level": "the valence band's top", "reaction": "Na_Sn(-1) + Y_Sn(+1) → Na_Sn–Y_Sn(0)", "binding_eV": {"HSE06": 0.23}}, {"fermi_level": "mid-gap", "reaction": "Na_Sn(-1) + Y_Sn(+1) → Na_Sn–Y_Sn(0)", "binding_eV": {"HSE06": 0.23}}, {"fermi_level": "the conduction band's bottom", "reaction": "Na_Sn(-1) + Y_Sn(+1) → Na_Sn–Y_Sn(0)", "binding_eV": {"HSE06": 0.23}}], "between_neutral_defects_in_HSE06": {"binding_eV": {"HSE06": 0.84}, "with_their_carriers_in_the_crystal": ["Na_Sn(-1)", "Y_Sn(+1)"]}, "further_apart_in_r2SCAN": {"charge": 0, "about": "Some pairings beyond nearest neighbours, on the nearest pair's kinds of site, each relaxed once at its spin, with no search. A negative energy means that it's bound more strongly.", "pairings": [{"sites_apart_Å": 4.94, "energy_above_the_nearest_pair_eV": {"r2SCAN": 0.02}}, {"sites_apart_Å": 4.94, "energy_above_the_nearest_pair_eV": {"r2SCAN": 0.05}}]}}, "stable_charges_in_HSE06": [0], "charge_transition_levels": [], "parts_alone": {"Na_Sn": {"stable_charges_in_HSE06": [-1], "charge_transition_levels": []}, "Y_Sn": {"stable_charges_in_HSE06": [1], "charge_transition_levels": []}}, "states": [{"method": "HSE06", "charge": 0, "stable_for_fermi_levels_eV": [0.0, 0.61], "net_spin_μB": 0, "structure": "One Na lies on a 4-fold site of Sn, with 4 O at 2.31 to 2.36 Å. One Y lies on a 4-fold site of Sn, with 4 O at 2.15 to 2.23 Å. Those two atoms are 3.39 Å apart.", "energy_eV": {"HSE06": 6713.665}, "of_which_Kumagai_Oba_correction_eV": 0, "nearest_atoms": ["Na -0.96 -0.94 1.03", "Y 0.96 0.94 -1.03", "O -0.98 1.10 -0.12", "O 1.11 -1.00 -0.10", "O 1.03 2.91 0.00", "O 2.92 0.99 0.02", "O -0.96 -2.97 -0.06", "O -3.02 -0.91 -0.01"], "next_state_found": {"method": "HSE06", "higher_by_eV": {"HSE06": 0.04}, "net_spin_μB": 0, "structure": "One Na lies on a 4-fold site of Sn, with 4 O at 2.30 to 2.35 Å. One Y lies on a 4-fold site of Sn, with 4 O at 2.15 to 2.23 Å. Those two atoms are 3.39 Å apart."}}, {"method": "HSE06", "charge": -1, "stable_for_fermi_levels_eV": null, "net_spin_μB": 1, "structure": "One Na lies on a 4-fold site of Sn, with 4 O at 2.31 to 2.35 Å. One Y lies on a 4-fold site of Sn, with 4 O at 2.16 to 2.24 Å. Those two atoms are 3.38 Å apart. Its largest moments, in μB, are 0.25 on Y.", "energy_eV": {"HSE06": 6714.766}, "of_which_Kumagai_Oba_correction_eV": 0.178}], "search": {"charges_tried": [-2, -1, 0, 1], "r2SCAN_relaxations_in_the_small_cell": 228, "r2SCAN_relaxations_in_the_main_cell": 17, "HSE06_relaxations": 7}, "host_crystal": {"lattice": "relaxed in r²SCAN", "primitive_cell_Å": ["3.8076 0.0000 0.0000", "0.0000 3.8076 0.0000", "0.0000 0.0000 4.9395"], "atoms_Å": ["Sn 0.9519 0.9519 1.1471", "Sn 2.8557 2.8557 3.7924", "O 2.8557 0.9519 0.0000", "O 0.9519 2.8557 0.0000"], "static_permittivity_in_r2SCAN_xx_yy_zz": [20.8, 20.8, 11.6], "supercells": {"small": {"atoms": 72, "nearest_image_Å": 11.3}, "main": {"atoms": 120, "nearest_image_Å": 13, "matrix": [[-1, -2, 2], [2, 1, 2], [-2, 3, 0]], "k_point": [0.23, -0.23, -0.25]}, "large": {"atoms": 240, "nearest_image_Å": 17}}}, "run_times": ["search of many r²SCAN relaxations, four at a time, in the small cell, 7 runs (72 atoms): 1,053 to 1,561 s each on 16 vCPUs (AMD EPYC).", "r²SCAN relaxation, in the main cell, 20 runs: 53 to 197 s each on 8 vCPUs (AMD EPYC, Intel Xeon).", "HSE06 band edges, in the primitive cell (4 atoms): 7 s on 32 vCPUs (AMD EPYC).", "r²SCAN band edges, in the primitive cell, 2 runs (4 atoms): 6 to 8 s each on 32 vCPUs (AMD EPYC).", "HSE06 relaxation, in the main cell, 8 runs: 6 to 12 s each on one H100.", "r²SCAN relaxation, in the large cell, 2 runs: 5 to 7 s each on one H100."]}